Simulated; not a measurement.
{"formula": "CH7NO", "space_group": "Pbca", "property": "orbital make-up of the electronic states", "method": {"name": "r²SCAN+rVV10, with Löwdin's projections of the states", "program": "our DFT code", "known_error": "In our tests on 61 crystals, our DFT code and VASP agreed within 0.05 eV on a centre and 1 point on a share nine times in ten, but another choice of orbitals often changes a share by 10 to 60% of itself, and typically moves a centre by 0.1 eV, or by 0.3 for an early metal's d and 0.7 for a metal's p."}, "notes": ["Our DFT code projects the states on free atoms' orbitals, made orthogonal by Löwdin's method, and our own script averages over energy, so counts and shares are approximate.", "A shell's centre is the mean energy of the middle 80% of its filled states, over all its element's atoms, and its marks are the means around their 10% and 90% points. Its count includes its share of the bonds, so a formally empty shell has one too.", "Energies are from the valence-band top, and states are counted down to −12 eV. A shell may have gaps between its marks, so its centre is a mean and needn't be a level. Weight in a distant band can pull a mark far out, and the centre too.", "The shares of the highest filled and the lowest empty state are means over any states that are degenerate with them. Those within 0.3 eV can differ, since a flatter band nearby can outweigh that state.", "The remaining notes are on the crystal's structure and ground state.", "In a crystal of molecules, the gap in r²SCAN+rVV10 was typically 35 to 45% narrower than by G₀W₀ in our tests."], "caution": "Some of these results are doubtful; see the notes after them.", "structure": {"cell": {"a": 7.348, "b": 10.694, "c": 7.517}, "sites": [["C", "8c", 0.2164, 0.2342, 0.0491], ["H", "8c", 0.0518, 0.0519, 0.3224], ["H", "8c", 0.061, 0.5598, 0.6743], ["H", "8c", 0.078, 0.1997, 0.0262], ["H", "8c", 0.1065, 0.5405, 0.3311], ["H", "8c", 0.1506, 0.0902, 0.6037], ["H", "8c", 0.1918, 0.6838, 0.9601], ["H", "8c", 0.2454, 0.7122, 0.1864], ["O", "8c", 0.2306, 0.1357, 0.5139], ["N", "8c", 0.0261, 0.0101, 0.7471]], "relaxed_in": "r²SCAN+rVV10", "starting_structure": "a measured one, of the deuterated compound, from the Crystallography Open Database"}, "values": {"filled_shells": {"C 2p": {"electrons_per_atom": 3.0, "centre_eV": -4.62, "lower_mark_eV": -6.7, "upper_mark_eV": -2.0}, "H 1s": {"electrons_per_atom": 0.6, "centre_eV": -5.53, "lower_mark_eV": -10.9, "upper_mark_eV": -1.6}, "O 2p": {"electrons_per_atom": 4.9, "centre_eV": -3.07, "lower_mark_eV": -7.6, "upper_mark_eV": -0.2}, "N 2p": {"electrons_per_atom": 4.3, "centre_eV": -3.93, "lower_mark_eV": -6.1, "upper_mark_eV": -0.4}}, "shares_within_0.3_eV_of_the_valence_band_top_percent": {"O 2p": 59, "N 2p": 24, "H 1s": 10, "C 2p": 5, "the rest": 2}, "shares_within_0.3_eV_of_the_conduction_band_bottom_percent": {"H 1s": 46, "C 2p": 13, "O 2p": 1, "the rest": 40}, "shares_of_the_highest_filled_state_percent": {"O 2p": 64, "N 2p": 18, "H 1s": 9, "C 2p": 7, "the rest": 2}, "shares_of_the_lowest_empty_state_percent": {"H 1s": 47, "C 2p": 14, "the rest": 39}}, "ground_state": {"method": "r²SCAN+rVV10", "program": "our DFT code", "energy_above_hull_meV_per_atom": 82, "magnetic_order": "none"}, "notes_on_the_results": {"notes": ["What a shell has below the lowest energy that is counted, as in the 2s bands of N, O and F, is left out, so its count can be short. That limit may run through a band here, so the marks and centres of H 1s may depend on it.", "The rest of the states lies in shells that aren't named, such as most elements' outer s, or in no orbital, as between the atoms. At the conduction-band bottom it is so large that the named shells are a poor description.", "The remaining notes are on the crystal's structure and ground state.", "Its volume ends 8% smaller than in the measured structure from which it began. The calculation leaves out thermal and zero-point expansion."]}, "run_times": {"this_property": ["Our DFT code, r²SCAN+rVV10 single point with density of states (80 atoms, 48 k-points, 384-point k-mesh for the density of states): 1.8 min on 16 vCPUs (Intel Xeon)."]}}